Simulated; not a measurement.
{"formula": "MgGaAlGe", "space_group": "R3m", "property": "Bader charges", "method": {"name": "r²SCAN, with Bader's analysis of the density", "program": "our DFT code", "known_error": "In our tests on over 100 crystals, our DFT code's and VASP's mean charges of an element differed by 0.01 e in the median, and by about 0.3 e at most, in perchlorates, where our DFT code's match a calculation with all the electrons."}, "notes": ["A Bader charge is not an oxidation state: in a salt it's usually smaller, and in an alloy it also counts how the atoms share the space.", "Our own script averages the atoms' charges, and gives any maximum of the density on a bond between two like atoms of a non-metal or metalloid to those atoms.", "Electrons between the atoms, as in an electride, count as an atom's unless the density has a maximum there."], "values": {"mean_charges_e": {"Mg": 1.56, "Ga": -1.13, "Al": 1.43, "Ge": -1.86}, "mean_basin_volumes_Å3": {"Mg": 7.4, "Ga": 29.9, "Al": 10.9, "Ge": 33.8}}, "structure": {"cell": {"a": 3.997, "c": 17.772}, "sites": [["Mg", "3a", 0, 0, 0], ["Ga", "3a", 0, 0, 0.4273], ["Al", "3a", 0, 0, 0.8357], ["Ge", "3a", 0, 0, 0.569]], "relaxed_in": "r²SCAN", "starting_structure": "a calculated one from the Alexandria database"}, "ground_state": {"method": "r²SCAN", "program": "our DFT code", "energy_above_hull_meV_per_atom": 113, "magnetic_order": "none"}, "run_times": {"this_property": ["Our DFT code, r²SCAN single point with Bader charges (4 atoms, 2,916 k-points): 42 s on 4 vCPUs (Intel Xeon)."]}}